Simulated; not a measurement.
{"formula": "Nb5Ir7", "space_group": "Pmm2", "property": "relaxed structure and formation energy", "method": {"name": "r²SCAN", "program": "dft", "known_error": "On alloys and other crystals with few anions or none in our tests, it missed measured formation enthalpies by 0.05 eV per atom and volumes by 1.5% on average. Its competing phases and elements may have used any of our builds. Put on one zero, their energies agreed within 0.13 meV per atom in nine of ten, but about one magnetic run in fifty ended in another state."}, "notes": ["A learned potential took the relaxation's first steps, and DFT finished it. No distortion of lower symmetry was looked for, except any that an order of spins or orbitals brings, so the crystal may be unstable against one.", "The values with spin–orbit coupling rest on a further run, with no atom moved. All the others leave it out.", "The hull is built from a list of measured and predicted phases of these elements, in the same method. Most of those were relaxed by a learned potential and then loosely by DFT, which in a few left the potential's cell as it was.", "In our tests the cohesive energies of 22 transition metals missed by 0.4 eV per atom on average, and a compound carries its elements' errors in proportion.", "The states at the Fermi level are averaged over about 0.1 eV.", "A label such as Nb1 counts that element's sites, in the structure's order.", "The formation energy is relative to bcc Nb and fcc Ir.", "Our list of phases has no other structure of this formula, so none was compared.", "The relaxed crystal is itself among the listed phases, one from the Materials Project."], "structure": {"cell": {"a": 2.826, "b": 13.703, "c": 4.829}, "sites": [["Nb", "1a", 0, 0, 0], ["Nb", "2g", 0, 0.166, 0.3789], ["Nb", "2g", 0, 0.3404, 0.7411], ["Ir", "1b", 0, 0.5, 0.0731], ["Ir", "1c", 0.5, 0, 0.5103], ["Ir", "1d", 0.5, 0.5, 0.5588], ["Ir", "2h", 0.5, 0.1701, 0.875], ["Ir", "2h", 0.5, 0.3365, 0.2263]], "relaxed_in": "r²SCAN", "before_relaxation": {"source": "a calculated one from the Materials Project", "space_group": "Pmm2", "cell": {"a": 2.854, "b": 13.774, "c": 4.863}, "sites": [["Nb", "1a", 0, 0, 0], ["Nb", "2g", 0, 0.1661, 0.3767], ["Nb", "2g", 0, 0.3405, 0.7384], ["Ir", "1b", 0, 0.5, 0.0686], ["Ir", "1c", 0.5, 0, 0.5096], ["Ir", "1d", 0.5, 0.5, 0.5563], ["Ir", "2h", 0.5, 0.1701, 0.873], ["Ir", "2h", 0.5, 0.336, 0.2247]]}}, "values": {"formation_energy_eV_per_atom": -0.527, "energy_above_hull_meV_per_atom": 96, "cohesive_energy_eV_per_atom": 7.36, "band_gap_eV": 0.0, "states_at_fermi_level_per_eV_per_atom": 0.88, "unenhanced_sommerfeld_coefficient_mJ_per_K2_per_mol_of_atoms": 2.07, "density_g_per_cm3": 16.07, "volume_Å3_per_atom": 15.58, "magnetic_order": "none", "formation_energy_with_spin_orbit_eV_per_atom": -0.524, "band_gap_with_spin_orbit_eV": 0.0, "states_at_fermi_level_with_spin_orbit_per_eV_per_atom": 0.87, "dimensions_of_bonding": 3, "is_polar": true, "nearest_neighbours_Å": {"Nb–Ir": 2.71, "Ir–Ir": 2.74}, "neighbours": {"Nb1 and Nb2": "8 Ir at 2.75 to 2.84 Å and 4 Nb at 2.83 to 2.96 Å", "Nb3": "9 Ir at 2.71 to 2.86 Å and 3 Nb (2 at 2.83 and 1 at 2.96 Å) [cuboctahedron]", "Ir1": "2 Nb at 2.71 Å and 10 Ir at 2.74 to 2.86 Å [anticuboctahedron]", "Ir2 and Ir4": "8 Nb at 2.75 to 2.84 Å and 4 Ir at 2.83 to 2.92 Å", "Ir3": "8 Ir at 2.74 to 2.86 Å and 4 Nb at 2.75 Å [anticuboctahedron]", "Ir5": "6 Nb (2 at 2.74, 2 at 2.83 and 2 at 2.86 Å) and 6 Ir at 2.75 to 2.84 Å [cuboctahedron]"}, "lowest_mixture_of_other_formulas": [{"formula": "NbIr", "space_group": "Cmcm", "share_of_atoms": 0.667, "formation_energy_eV_per_atom": -0.59}, {"formula": "NbIr3", "space_group": "P6_3/mmc", "share_of_atoms": 0.333, "formation_energy_eV_per_atom": -0.687, "structure_is_by_analogy": true}], "energy_above_that_mixture_meV_per_atom": 96}, "notes_on_the_results": {"notes": ["The NbIr₃ in the mixture lies 9 meV per atom below a measured form, which is in space group Pm-3m (COD 1538111).", "No lower state came from starting with parallel or opposed spins."]}, "run_times": {"relaxation_and_ground_state": ["The learned potential PET-MAD, first guess at the structure, which DFT may not use (12 atoms): 16 s on 4 vCPUs (AMD EPYC).", "r²SCAN single point, 17 runs: from 16 s (12 atoms, 48 k-points, spin-polarised) to 1.8 min (24 atoms, 96 k-points, spin-polarised, light settings) on 4 vCPUs, summing to 14 min.", "r²SCAN single point (12 atoms, 180 k-points, spin-polarised, light settings): 4 s on one H100 GPU.", "r²SCAN single point, 3 runs: from 22 s (24 atoms, 90 k-points, spin-polarised, light settings) to 46 s (24 atoms, 96 k-points, spin-polarised, light settings) on 16 vCPUs, summing to 96 s.", "r²SCAN relaxation (12 atoms, 200 k-points, 7 steps): 45 s on 4 vCPUs (AMD EPYC).", "r²SCAN single point with band energies (12 atoms, 224 k-points, bands at 234 k-points): 21 s on 16 vCPUs (AMD EPYC).", "r²SCAN single point with density of states (12 atoms, 120 k-points, 960-point k-mesh for the density of states): 7 s on 16 vCPUs (AMD EPYC 9R45).", "r²SCAN+SOC single point with density of states (12 atoms, 120 k-points, 960-point k-mesh for the density of states): 50 s on 16 vCPUs (AMD EPYC).", "Together these used 1.8 vCPU-hours and 4 s of an H100."]}}